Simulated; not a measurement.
{"formula": "MgHgSe2", "space_group": "P3m1", "property": "point defect", "of": {"defect": "Hg on Mg's site"}, "method": {"name": "DD-RSH-CAM supercell at one k-point, with the atoms held where r²SCAN+rVV10 left them after a search in PBEsol, and corrected for its size", "program": "VASP 6.6.1, with our DFT code for the band gap and the permittivities, and pydefect 0.10.1 for the correction"}, "notes": ["Charges from +2 to −2 were calculated, in a supercell of 48 atoms whose images lie 11.0 Å apart. There, at one mean-value k-point, away from Γ, VASP relaxed 17 defect structures with PBEsol, and then, with r²SCAN+rVV10, the best at each charge that the defect held. A relaxation stops, often at its first step in the second functional, once it is predicted to gain under 4 meV more in the first or 8 meV in the second, and that gain is counted. One that runs out of steps may have up to 50 meV left. The size correction (after Kumagai and Oba) uses a static permittivity of 10.8 to 13.1 by axis.", "An electron that might trap itself beside it wasn't sought. Only the nearest neighbours are listed, so longer bonds may be left out.", "The remaining notes are on the crystal's structure and ground state.", "Without spin–orbit coupling, a narrow gap in r²SCAN+rVV10 of a compound of Sb, Te, Hg or Tl can be too wide as well as too narrow."], "caution": "Some of these results are doubtful; see the notes after them.", "values": {"host_band_gap_eV": 1.62, "stable_charges": [0], "transition_levels": []}, "structure": {"cell": {"a": 4.279, "c": 6.94}, "sites": [["Mg", "1a", 0, 0, 0], ["Hg", "1b", "1/3", "2/3", 0.4892], ["Se", "1a", 0, 0, 0.6283], ["Se", "1b", "1/3", "2/3", 0.106]], "relaxed_in": "r²SCAN+rVV10", "starting_structure": "a calculated one from the Open Quantum Materials Database"}, "ground_state": {"method": "r²SCAN+rVV10", "program": "our DFT code", "energy_above_hull_meV_per_atom": 38, "magnetic_order": "none"}, "notes_on_the_results": {"notes": ["VASP then ran DD-RSH-CAM on one of the defect's structures and on the perfect cell, with the atoms held. Those are the states that were stable in r²SCAN or might become so, and the hybrid hasn't tested any other charge. The valence-band top is the perfect cell's highest level, moved by r²SCAN's step from its k-point to the true top, and the gap of 1.6 eV is DD-RSH-CAM's by our DFT code. These values leave out spin–orbit coupling, which narrows the ground state's gap by 0.09 eV. DD-RSH-CAM's share of exact exchange falls from 100% at short range to 14% at long range, which is the inverse of the crystal's electronic permittivity, and is half way between at 0.4 Å.", "The defect is neutral at every Fermi level, with no level found in the gap. No positive state was found to be stable in the gap. No negative state was found to be stable in the gap.", "Counting from the valence-band top, the study from r²SCAN+rVV10's energies, in HSE06's gap of 1.1 eV, has no level in the gap.", "At a charge of 0, it has 4 Se at 2.68 Å, where Mg had 4 Se at 2.58 Å.", "Another form of this crystal is 3 meV per atom lower, so this one may be unstable to a distortion that this supercell can't hold."], "on_the_method": {"known_error": "This sort of defect wasn't checked systematically, but donors' levels deeper than 0.1 eV were 0.4 eV from measured ones on average, and anion vacancies' 0.2 eV."}}, "run_times": {"this_property": ["Our DFT code, r²SCAN DFPT permittivity and Born charges with their ground state (4 atoms, 450 k-points, further k-points of its own for the field's response): 24 s on 16 vCPUs (AMD EPYC).", "Our DFT code, RPA@r²SCAN dielectric matrix at one q-point with its ground state (4 atoms, 9 k-points, 988 empty bands, 150 eV screening cutoff): 17 s on 16 vCPUs (AMD EPYC).", "Our DFT code, DD-RSH-CAM single point (4 atoms, 196 k-points): 28 s on 16 vCPUs (AMD EPYC).", "Our DFT code, r²SCAN single point, 2 runs (4 atoms): 5 s (108 k-points) and 10 s (450 k-points) on 4 vCPUs (AMD EPYC).", "Our DFT code, r²SCAN single point with band energies, 2 runs (4 atoms, 243 k-points): 5 s (bands at 4 k-points) and 13 s (bands at 173 k-points) on 4 vCPUs (AMD EPYC).", "Our DFT code, HSE06 single point (4 atoms, 196 k-points): 22 s on 16 vCPUs (AMD EPYC).", "Our DFT code, r²SCAN single point with band energies (4 atoms, 240 k-points, bands at 4 k-points): 7 s on 4 vCPUs (AMD EPYC).", "Our DFT code, r²SCAN DFPT Γ-point phonons, permittivity and Born charges with their ground state (4 atoms, 450 k-points, further k-points of its own for the field's response): 26 s on 16 vCPUs (AMD EPYC).", "pydefect, finite-size charge corrections, 14 runs: 2 s each on 4 vCPUs (AMD EPYC), summing to 28 s.", "Its runs, timed or not, include those on the perfect crystal, and the semilocal search for the defect's structures."]}}